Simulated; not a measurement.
{"series": "H at the O vacancy of amorphous SiO₂ in a stack of amorphous Al₂O₃ on amorphous SiO₂, by its depth at interface 1, amorphous Al₂O₃ under amorphous SiO₂", "what_changes": "its depth, and with it the local bonds and strain, which differ from site to site", "about": "These values are gathered from the members' own records, and the series may have further members that aren't given here. A pair of members is compared in the methods that have both. The methods disagree on it if two put it in opposite orders, each by more than any stated margin, and it's otherwise too close to tell if one is within that margin. Signs are counted likewise. A percentage is null where the mean size is within the margin. Agreement between methods doesn't show that they're right.", "quantities": [{"quantity": "the binding energy against the free atoms or radicals, in eV, with the Fermi level at mid-gap in amorphous Al₂O₃", "methods_and_checks": ["Plane-wave PAW DFT, with waves that fade out about a cutoff of 510 eV and end at 561, the one k-point (¼, ¼, ¼) and 0.01 eV of Gaussian smearing. The meta-GGA r²SCAN and the screened hybrid HSE06 each relaxed all the atoms, at a fixed lattice. The learned potential PET-MAD proposed the forms. Each defect is in its lowest held charge, and a group such as OH is whole unless a note says otherwise. A layer's band edges are calculated apart, in the same functional on a k-mesh, and lined up by the potential at its inner atoms. They are the bulk material's, and lack a thin layer's confinement, though a monolayer's are those of the lone sheet. A crystal's have r²SCAN's shift from spin–orbit coupling, which nothing else has, and a glass's lie in the tails of its bands. Against 10 measured activation energies of H₂'s reaction with dangling bonds and of the H's loss, with zero-point terms, HSE06 was 0.35 eV off on average (16% of their size). That missed our marks, but beat predicting no change between like cases. The others' mean misses were: HISS 0.36 eV (17%), r²SCAN 0.39 eV (18%). At the Si and Ge of a channel, its barriers counted from H₂ in the gas were on average 0.33 eV too low (21%), and its energies to free an H atom 0.48 eV too high (18%). Some of the measured barriers count from H₂ dissolved in the oxide, which could move that first error by 0.1 eV (6%) either way. Those are all in Si, SiGe, SiC or SiO₂, and no other material's, passivant's or step's energy was checked. r²SCAN's anharmonic X–H stretches were on average 2.6% from 12 measured ones, some of them on free surfaces. That failed our check, as it did no better between like cases than predicting no change. Against 10 measured levels of dangling bonds at Si and SiC under SiO₂, HSE06 was 0.58 eV off on average (28% of the gap). That failed our check, as it did no better between like cases than predicting no change. On Si its +1/0 levels were on average 0.31 eV too low (28%), and its 0/−1 levels 0.13 eV too high (12%). On SiC those of a C adatom over a second-layer C, which may not be the measured centre, were 2.01 eV too high (62%). Against 46 measured levels of main-group defects in bulk crystals, placed in the middle of such stacks' channels, HSE06 gave a value for 43, and was 0.13 eV off on average (7% of the gap). That missed our marks, but beat predicting no change between like cases. Against 24 measured levels of transition metals placed likewise, HSE06 was 0.18 eV off on average (13% of the gap). That passed our check. Against 9 measured levels in insulators, which are less surely assigned, HSE06 gave a value for 7, and was 0.54 eV off on average (8% of the insulator's calculated gap), mostly too low. That missed our marks, but beat predicting no change between like cases. Against 36 measured valence offsets at insulators, HSE06 was 0.73 eV off on average (36% of their size), mostly too low. That missed our marks, but beat predicting no change between like cases. HSE06's isotropic hyperfine couplings were a median of 22% from 9 measured ones. That missed our marks, but beat predicting no change between like cases."], "members": [{"member": "at a depth of -0.6 Å (O128, which was bonded to one Al and one Si)", "note": "At mid-gap HSE06 has the charge 0 when bare, and +1 with the passivant. In HSE06's charge +3 the passivant has left the vacancy's neighbours, and bonds only to O208. That charge's energies and levels are those of the open vacancy with the passivant beside it. In HSE06's charge +2 the passivant has left the vacancy's neighbours, and bonds only to O208. That charge's energies and levels are those of the open vacancy with the passivant beside it. Bare: In charge +2 and +1 the atoms ended in different forms in HSE06 and r²SCAN, so part of their difference is one of structure. With the passivant: In HSE06 these atoms have left their sites in the clean stack, by up to 1.7 Å: in charge +1, O188; in charge −1, H236. The energies and levels of such a charge include that rearrangement. With the passivant: In charge +3 the atoms ended in different forms in HSE06 and r²SCAN, so part of their difference is one of structure. With the passivant: In HSE06's charge +3 the stack has rebonded well beyond the defect, and an atom over 5 Å away has moved by over 1 Å. Its energy and levels include that rearrangement. With the passivant: In HSE06 the far atoms' potential fits the model of charge +3 poorly, so its correction is less sure.", "HSE06": 4.35, "HISS": 4.41, "r²SCAN": 4.15}, {"member": "at a depth of 0.5 Å (O196, which was bonded to one Al and one Si)", "note": "At mid-gap HSE06 has the charge 0 when bare, and +1 with the passivant. In HSE06's charge +3 the passivant has left the vacancy's neighbours, and bonds only to O171. That charge's energies and levels are those of the open vacancy with the passivant beside it. In HSE06's charge 0 the passivated vacancy has moved or spread, by the test that the bare one has. Such a charge's energies and levels include that rearrangement. Bare: In HSE06's charge −1 and −2 every held start rebonded, so that the defect left the site at which it was made, or spread into the glass. A level to a charge that stayed includes that rearrangement, which needn't be undone when the carrier returns. Bare: In HSE06 these atoms have left their sites in the clean stack, by up to 1.6 Å: in charge +2, Al6. The energies and levels of such a charge include that rearrangement. Bare: In HSE06's charge +2 the stack has rebonded well beyond the defect, and an atom over 5 Å away has moved by over 1 Å. Its energy and levels include that rearrangement. With the passivant: In HSE06 these atoms have left their sites in the clean stack, by up to 2.6 Å: in charge +3, Al6; in charge 0, Al6 and O206; in charge −1, O206. The energies and levels of such a charge include that rearrangement. With the passivant: In HSE06's charge +3 and 0 the stack has rebonded well beyond the defect, and an atom over 5 Å away has moved by over 1 Å. Its energy and levels include that rearrangement. With the passivant: In HSE06 the far atoms' potential fits the model of charge +3 poorly, so its correction is less sure.", "HSE06": 3.26, "HISS": 3.5, "r²SCAN": 2.98}, {"member": "at a depth of 1.7 Å (O124, which was bonded to two Si)", "note": "At mid-gap HSE06 has the charge 0 when bare, and +1 with the passivant. In HSE06's charge +3 the passivant has left the vacancy's neighbours, and bonds only to O121. That charge's energies and levels are those of the open vacancy with the passivant beside it.", "HSE06": 3.78, "r²SCAN": 3.49}, {"member": "at a depth of 5.9 Å (O211, which was bonded to two Si)", "note": "At mid-gap HSE06 has the charge 0 when bare, and +1 with the passivant. In HSE06's charge +3 the passivant has left the vacancy's neighbours, and bonds only to O222. That charge's energies and levels are those of the open vacancy with the passivant beside it. In HSE06's charge +2 the passivant has left the vacancy's neighbours, and bonds only to O222. That charge's energies and levels are those of the open vacancy with the passivant beside it. With the passivant: In HSE06 these atoms have left their sites in the clean stack, by up to 1.7 Å: in charge +3, Si146, Si158 and O222; in charge +2, Si158; in charge −1, Si146. The energies and levels of such a charge include that rearrangement.", "HSE06": 3.93, "HISS": 4.28, "r²SCAN": 3.65}]}, {"quantity": "the energy that passivation takes up, in eV, with atoms exchanged with their elements and the Fermi level at mid-gap in amorphous Al₂O₃", "methods_and_checks": ["Plane-wave PAW DFT, with waves that fade out about a cutoff of 510 eV and end at 561, the one k-point (¼, ¼, ¼) and 0.01 eV of Gaussian smearing. The meta-GGA r²SCAN and the screened hybrid HSE06 each relaxed all the atoms, at a fixed lattice. The learned potential PET-MAD proposed the forms. Each defect is in its lowest held charge, and a group such as OH is whole unless a note says otherwise. A layer's band edges are calculated apart, in the same functional on a k-mesh, and lined up by the potential at its inner atoms. They are the bulk material's, and lack a thin layer's confinement, though a monolayer's are those of the lone sheet. A crystal's have r²SCAN's shift from spin–orbit coupling, which nothing else has, and a glass's lie in the tails of its bands. Against 10 measured activation energies of H₂'s reaction with dangling bonds and of the H's loss, with zero-point terms, HSE06 was 0.35 eV off on average (16% of their size). That missed our marks, but beat predicting no change between like cases. The others' mean misses were: HISS 0.36 eV (17%), r²SCAN 0.39 eV (18%). At the Si and Ge of a channel, its barriers counted from H₂ in the gas were on average 0.33 eV too low (21%), and its energies to free an H atom 0.48 eV too high (18%). Some of the measured barriers count from H₂ dissolved in the oxide, which could move that first error by 0.1 eV (6%) either way. Those are all in Si, SiGe, SiC or SiO₂, and no other material's, passivant's or step's energy was checked. r²SCAN's anharmonic X–H stretches were on average 2.6% from 12 measured ones, some of them on free surfaces. That failed our check, as it did no better between like cases than predicting no change. Against 10 measured levels of dangling bonds at Si and SiC under SiO₂, HSE06 was 0.58 eV off on average (28% of the gap). That failed our check, as it did no better between like cases than predicting no change. On Si its +1/0 levels were on average 0.31 eV too low (28%), and its 0/−1 levels 0.13 eV too high (12%). On SiC those of a C adatom over a second-layer C, which may not be the measured centre, were 2.01 eV too high (62%). Against 46 measured levels of main-group defects in bulk crystals, placed in the middle of such stacks' channels, HSE06 gave a value for 43, and was 0.13 eV off on average (7% of the gap). That missed our marks, but beat predicting no change between like cases. Against 24 measured levels of transition metals placed likewise, HSE06 was 0.18 eV off on average (13% of the gap). That passed our check. Against 9 measured levels in insulators, which are less surely assigned, HSE06 gave a value for 7, and was 0.54 eV off on average (8% of the insulator's calculated gap), mostly too low. That missed our marks, but beat predicting no change between like cases. Against 36 measured valence offsets at insulators, HSE06 was 0.73 eV off on average (36% of their size), mostly too low. That missed our marks, but beat predicting no change between like cases. HSE06's isotropic hyperfine couplings were a median of 22% from 9 measured ones. That missed our marks, but beat predicting no change between like cases."], "members": [{"member": "at a depth of -0.6 Å (O128, which was bonded to one Al and one Si)", "note": "At mid-gap HSE06 has the charge 0 when bare, and +1 with the passivant. In HSE06's charge +3 the passivant has left the vacancy's neighbours, and bonds only to O208. That charge's energies and levels are those of the open vacancy with the passivant beside it. In HSE06's charge +2 the passivant has left the vacancy's neighbours, and bonds only to O208. That charge's energies and levels are those of the open vacancy with the passivant beside it. Bare: In charge +2 and +1 the atoms ended in different forms in HSE06 and r²SCAN, so part of their difference is one of structure. With the passivant: In HSE06 these atoms have left their sites in the clean stack, by up to 1.7 Å: in charge +1, O188; in charge −1, H236. The energies and levels of such a charge include that rearrangement. With the passivant: In charge +3 the atoms ended in different forms in HSE06 and r²SCAN, so part of their difference is one of structure. With the passivant: In HSE06's charge +3 the stack has rebonded well beyond the defect, and an atom over 5 Å away has moved by over 1 Å. Its energy and levels include that rearrangement. With the passivant: In HSE06 the far atoms' potential fits the model of charge +3 poorly, so its correction is less sure.", "HSE06": -2.08, "HISS": -2.14, "r²SCAN": -1.81}, {"member": "at a depth of 0.5 Å (O196, which was bonded to one Al and one Si)", "note": "At mid-gap HSE06 has the charge 0 when bare, and +1 with the passivant. In HSE06's charge +3 the passivant has left the vacancy's neighbours, and bonds only to O171. That charge's energies and levels are those of the open vacancy with the passivant beside it. In HSE06's charge 0 the passivated vacancy has moved or spread, by the test that the bare one has. Such a charge's energies and levels include that rearrangement. Bare: In HSE06's charge −1 and −2 every held start rebonded, so that the defect left the site at which it was made, or spread into the glass. A level to a charge that stayed includes that rearrangement, which needn't be undone when the carrier returns. Bare: In HSE06 these atoms have left their sites in the clean stack, by up to 1.6 Å: in charge +2, Al6. The energies and levels of such a charge include that rearrangement. Bare: In HSE06's charge +2 the stack has rebonded well beyond the defect, and an atom over 5 Å away has moved by over 1 Å. Its energy and levels include that rearrangement. With the passivant: In HSE06 these atoms have left their sites in the clean stack, by up to 2.6 Å: in charge +3, Al6; in charge 0, Al6 and O206; in charge −1, O206. The energies and levels of such a charge include that rearrangement. With the passivant: In HSE06's charge +3 and 0 the stack has rebonded well beyond the defect, and an atom over 5 Å away has moved by over 1 Å. Its energy and levels include that rearrangement. With the passivant: In HSE06 the far atoms' potential fits the model of charge +3 poorly, so its correction is less sure.", "HSE06": -0.99, "HISS": -1.24, "r²SCAN": -0.64}, {"member": "at a depth of 1.7 Å (O124, which was bonded to two Si)", "note": "At mid-gap HSE06 has the charge 0 when bare, and +1 with the passivant. In HSE06's charge +3 the passivant has left the vacancy's neighbours, and bonds only to O121. That charge's energies and levels are those of the open vacancy with the passivant beside it.", "HSE06": -1.52, "r²SCAN": -1.16}, {"member": "at a depth of 5.9 Å (O211, which was bonded to two Si)", "note": "At mid-gap HSE06 has the charge 0 when bare, and +1 with the passivant. In HSE06's charge +3 the passivant has left the vacancy's neighbours, and bonds only to O222. That charge's energies and levels are those of the open vacancy with the passivant beside it. In HSE06's charge +2 the passivant has left the vacancy's neighbours, and bonds only to O222. That charge's energies and levels are those of the open vacancy with the passivant beside it. With the passivant: In HSE06 these atoms have left their sites in the clean stack, by up to 1.7 Å: in charge +3, Si146, Si158 and O222; in charge +2, Si158; in charge −1, Si146. The energies and levels of such a charge include that rearrangement.", "HSE06": -1.66, "HISS": -2.02, "r²SCAN": -1.32}]}, {"quantity": "the level +3/+2 with the passivant, in eV over the valence edge of amorphous Al₂O₃"}, {"quantity": "the level +3/+1 with the passivant, in eV over the valence edge of amorphous Al₂O₃"}, {"quantity": "the level +2/+1 with the passivant, in eV over the valence edge of amorphous Al₂O₃"}, {"quantity": "the level +1/0 with the passivant, in eV over the valence edge of amorphous Al₂O₃"}, {"quantity": "the level +1/−1 with the passivant, in eV over the valence edge of amorphous Al₂O₃"}, {"quantity": "the level 0/−1 with the passivant, in eV over the valence edge of amorphous Al₂O₃"}]}